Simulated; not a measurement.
{"series": "Responses to fields and strains: GaN with 3n Hf on cation sites and n cation vacancies, in a cell of 48 formula units, stress-free", "what_changes": "the number n", "about": "These values are gathered from the members' own records, and the series may have further members that aren't given here. A pair of members is compared in the methods that have both. The methods disagree on it if two put it in opposite orders, each by more than any stated margin, and it's otherwise too close to tell if one is within that margin. Signs are counted likewise. A percentage is null where the mean size is within the margin. Agreement between methods doesn't show that they're right.", "quantities": [{"quantity": "the wurtzite phase's static permittivity along c", "methods_and_checks": ["DFT, for one domain at 0 K, from structures that the learned potential PET-MAD proposed. Each functional has its own relaxations. Against measurements, the static permittivity of stress-free cells in r²SCAN+rVV10 had errors of +0 to +1% (2 values) in GaN."], "members": [{"member": "n = 0 (Ga48N48)", "r²SCAN+rVV10": 10.54, "r²SCAN": 10.63, "PBEsol": 11.19, "LDA": 10.7, "HSE06": 10.28}, {"member": "n = 1 (Ga44Hf3N48)", "r²SCAN+rVV10": 11.31, "r²SCAN": 11.38, "PBEsol": 12.0, "LDA": 11.54, "HSE06": 10.99}, {"member": "n = 2 (Ga40Hf6N48)", "r²SCAN+rVV10": 14.98, "r²SCAN": 16.0, "PBEsol": 16.29, "LDA": 15.06, "HSE06": 15.38}, {"member": "n = 3 (Ga36Hf9N48)", "r²SCAN+rVV10": 15.61, "r²SCAN": 15.18, "PBEsol": 16.31, "LDA": 16.51, "HSE06": 15.17}], "agreement": {"margin": 0.05, "all methods": {"on_each_member's_sign": {"agree": 4, "disagree": 0}, "on_each_pair's_order": {"agree": 5, "disagree": 1}}, "r²SCAN against r²SCAN+rVV10": {"on_each_member's_sign": {"agree": 4, "disagree": 0}, "on_each_pair's_order": {"agree": 5, "disagree": 1}, "mean_difference": 0.188, "mean_absolute_difference_as_percent_of_the_mean_size": 3.1, "mean_absolute_difference_in_changes_between_members_as_percent_of_their_mean_size": 23.1}, "PBEsol against r²SCAN+rVV10": {"on_each_member's_sign": {"agree": 4, "disagree": 0}, "on_each_pair's_order": {"agree": 5, "disagree": 0, "too_close_to_tell": 1}, "mean_difference": 0.837, "mean_absolute_difference_as_percent_of_the_mean_size": 6.4, "mean_absolute_difference_in_changes_between_members_as_percent_of_their_mean_size": 10.5}, "LDA against r²SCAN+rVV10": {"on_each_member's_sign": {"agree": 4, "disagree": 0}, "on_each_pair's_order": {"agree": 6, "disagree": 0}, "mean_difference": 0.343, "mean_absolute_difference_as_percent_of_the_mean_size": 2.6, "mean_absolute_difference_in_changes_between_members_as_percent_of_their_mean_size": 13.4}, "HSE06 against r²SCAN+rVV10": {"on_each_member's_sign": {"agree": 4, "disagree": 0}, "on_each_pair's_order": {"agree": 5, "disagree": 1}, "mean_difference": -0.155, "mean_absolute_difference_as_percent_of_the_mean_size": 2.7, "mean_absolute_difference_in_changes_between_members_as_percent_of_their_mean_size": 13.7}}}, {"quantity": "the wurtzite phase's e33, in C/m²", "methods_and_checks": ["DFT, for one domain at 0 K, from structures that the learned potential PET-MAD proposed. Each functional has its own relaxations. This quantity wasn't checked against measurements in GaN."], "members": [{"member": "n = 0 (Ga48N48)", "r²SCAN+rVV10": 0.79, "r²SCAN": 0.73, "PBEsol": 0.75, "LDA": 0.81, "HSE06": 0.77}, {"member": "n = 1 (Ga44Hf3N48)", "r²SCAN+rVV10": 0.93, "r²SCAN": 0.85, "PBEsol": 0.89, "LDA": 0.95, "HSE06": 0.9}, {"member": "n = 2 (Ga40Hf6N48)", "r²SCAN+rVV10": 1.44, "r²SCAN": 1.37, "PBEsol": 1.3, "LDA": 1.39, "HSE06": 1.39}, {"member": "n = 3 (Ga36Hf9N48)", "r²SCAN+rVV10": 1.17, "r²SCAN": 0.93, "PBEsol": 1.13, "LDA": 1.43, "HSE06": 1.01}], "agreement": {"margin": 0.015, "all methods": {"on_each_member's_sign": {"agree": 4, "disagree": 0}, "on_each_pair's_order": {"agree": 5, "disagree": 1}}, "r²SCAN against r²SCAN+rVV10": {"on_each_member's_sign": {"agree": 4, "disagree": 0}, "on_each_pair's_order": {"agree": 6, "disagree": 0}, "mean_difference": -0.112, "mean_absolute_difference_as_percent_of_the_mean_size": 10.4, "mean_absolute_difference_in_changes_between_members_as_percent_of_their_mean_size": 25.1}, "PBEsol against r²SCAN+rVV10": {"on_each_member's_sign": {"agree": 4, "disagree": 0}, "on_each_pair's_order": {"agree": 6, "disagree": 0}, "mean_difference": -0.065, "mean_absolute_difference_as_percent_of_the_mean_size": 6.0, "mean_absolute_difference_in_changes_between_members_as_percent_of_their_mean_size": 13.7}, "LDA against r²SCAN+rVV10": {"on_each_member's_sign": {"agree": 4, "disagree": 0}, "on_each_pair's_order": {"agree": 5, "disagree": 1}, "mean_difference": 0.0625, "mean_absolute_difference_as_percent_of_the_mean_size": 8.1, "mean_absolute_difference_in_changes_between_members_as_percent_of_their_mean_size": 42.5}, "HSE06 against r²SCAN+rVV10": {"on_each_member's_sign": {"agree": 4, "disagree": 0}, "on_each_pair's_order": {"agree": 6, "disagree": 0}, "mean_difference": -0.065, "mean_absolute_difference_as_percent_of_the_mean_size": 6.0, "mean_absolute_difference_in_changes_between_members_as_percent_of_their_mean_size": 20.1}}}, {"quantity": "the wurtzite phase's d33 with its plane clamped, in pm/V", "methods_and_checks": ["DFT, for one domain at 0 K, from structures that the learned potential PET-MAD proposed. Each functional has its own relaxations. This quantity wasn't checked against measurements in GaN."], "members": [{"member": "n = 0 (Ga48N48)", "r²SCAN+rVV10": 1.96, "r²SCAN": 1.82, "PBEsol": 1.96, "LDA": 1.98, "HSE06": 1.92}, {"member": "n = 1 (Ga44Hf3N48)", "r²SCAN+rVV10": 2.64, "r²SCAN": 2.45, "PBEsol": 2.67, "LDA": 2.68, "HSE06": 2.56}, {"member": "n = 2 (Ga40Hf6N48)", "r²SCAN+rVV10": 4.93, "r²SCAN": 4.69, "PBEsol": 4.74, "LDA": 4.81, "HSE06": 4.79}, {"member": "n = 3 (Ga36Hf9N48)", "r²SCAN+rVV10": 5.36, "r²SCAN": 4.14, "PBEsol": 5.53, "LDA": 6.97, "HSE06": 4.58}], "agreement": {"margin": 0.05, "all methods": {"on_each_member's_sign": {"agree": 4, "disagree": 0}, "on_each_pair's_order": {"agree": 5, "disagree": 1}}, "r²SCAN against r²SCAN+rVV10": {"on_each_member's_sign": {"agree": 4, "disagree": 0}, "on_each_pair's_order": {"agree": 5, "disagree": 1}, "mean_difference": -0.447, "mean_absolute_difference_as_percent_of_the_mean_size": 12.0, "mean_absolute_difference_in_changes_between_members_as_percent_of_their_mean_size": 26.3}, "PBEsol against r²SCAN+rVV10": {"on_each_member's_sign": {"agree": 4, "disagree": 0}, "on_each_pair's_order": {"agree": 6, "disagree": 0}, "mean_difference": 0.0025, "mean_absolute_difference_as_percent_of_the_mean_size": 2.6, "mean_absolute_difference_in_changes_between_members_as_percent_of_their_mean_size": 8.9}, "LDA against r²SCAN+rVV10": {"on_each_member's_sign": {"agree": 4, "disagree": 0}, "on_each_pair's_order": {"agree": 6, "disagree": 0}, "mean_difference": 0.387, "mean_absolute_difference_as_percent_of_the_mean_size": 12.0, "mean_absolute_difference_in_changes_between_members_as_percent_of_their_mean_size": 41.7}, "HSE06 against r²SCAN+rVV10": {"on_each_member's_sign": {"agree": 4, "disagree": 0}, "on_each_pair's_order": {"agree": 5, "disagree": 1}, "mean_difference": -0.26, "mean_absolute_difference_as_percent_of_the_mean_size": 7.0, "mean_absolute_difference_in_changes_between_members_as_percent_of_their_mean_size": 18.3}}}, {"quantity": "the wurtzite phase's thickness coupling kt², in %", "methods_and_checks": ["DFT, for one domain at 0 K, from structures that the learned potential PET-MAD proposed. Each functional has its own relaxations. This quantity wasn't checked against measurements in GaN."], "members": [{"member": "n = 0 (Ga48N48)", "r²SCAN+rVV10": 1.6, "r²SCAN": 1.4, "PBEsol": 1.5, "LDA": 1.7, "HSE06": 1.6}, {"member": "n = 1 (Ga44Hf3N48)", "r²SCAN+rVV10": 2.4, "r²SCAN": 2.0, "PBEsol": 2.2, "LDA": 2.4, "HSE06": 2.3}, {"member": "n = 2 (Ga40Hf6N48)", "r²SCAN+rVV10": 5.1, "r²SCAN": 4.3, "PBEsol": 4.1, "LDA": 4.8, "HSE06": 4.7}, {"member": "n = 3 (Ga36Hf9N48)", "r²SCAN+rVV10": 4.4, "r²SCAN": 2.8, "PBEsol": 4.1, "LDA": 6.4, "HSE06": 3.3}], "agreement": {"margin": 0.15, "all methods": {"on_each_member's_sign": {"agree": 4, "disagree": 0}, "on_each_pair's_order": {"agree": 5, "disagree": 1}}, "r²SCAN against r²SCAN+rVV10": {"on_each_member's_sign": {"agree": 4, "disagree": 0}, "on_each_pair's_order": {"agree": 6, "disagree": 0}, "mean_difference": -0.75, "mean_absolute_difference_as_percent_of_the_mean_size": 22.2, "mean_absolute_difference_in_changes_between_members_as_percent_of_their_mean_size": 36.8}, "PBEsol against r²SCAN+rVV10": {"on_each_member's_sign": {"agree": 4, "disagree": 0}, "on_each_pair's_order": {"agree": 5, "disagree": 0, "too_close_to_tell": 1}, "mean_difference": -0.4, "mean_absolute_difference_as_percent_of_the_mean_size": 11.9, "mean_absolute_difference_in_changes_between_members_as_percent_of_their_mean_size": 22.4}, "LDA against r²SCAN+rVV10": {"on_each_member's_sign": {"agree": 4, "disagree": 0}, "on_each_pair's_order": {"agree": 5, "disagree": 1}, "mean_difference": 0.45, "mean_absolute_difference_as_percent_of_the_mean_size": 17.8, "mean_absolute_difference_in_changes_between_members_as_percent_of_their_mean_size": 56.0}, "HSE06 against r²SCAN+rVV10": {"on_each_member's_sign": {"agree": 4, "disagree": 0}, "on_each_pair's_order": {"agree": 6, "disagree": 0}, "mean_difference": -0.4, "mean_absolute_difference_as_percent_of_the_mean_size": 11.9, "mean_absolute_difference_in_changes_between_members_as_percent_of_their_mean_size": 28.8}}}, {"quantity": "the wurtzite phase's C33, in GPa", "methods_and_checks": ["DFT, for one domain at 0 K, from structures that the learned potential PET-MAD proposed. Each functional has its own relaxations. Against measurements, the stiffness of stress-free cells in r²SCAN+rVV10 had errors of −2 to +5% (5 values) in GaN."], "members": [{"member": "n = 0 (Ga48N48)", "r²SCAN+rVV10": 404.0, "r²SCAN": 399.0, "PBEsol": 382.0, "LDA": 409.0, "HSE06": 401.0}, {"member": "n = 1 (Ga44Hf3N48)", "r²SCAN+rVV10": 351.0, "r²SCAN": 348.0, "PBEsol": 331.0, "LDA": 354.0, "HSE06": 350.0}, {"member": "n = 2 (Ga40Hf6N48)", "r²SCAN+rVV10": 291.0, "r²SCAN": 292.0, "PBEsol": 275.0, "LDA": 290.0, "HSE06": 291.0}, {"member": "n = 3 (Ga36Hf9N48)", "r²SCAN+rVV10": 219.0, "r²SCAN": 226.0, "PBEsol": 204.0, "LDA": 205.0, "HSE06": 220.0}], "agreement": {"margin": 1.5, "all methods": {"on_each_member's_sign": {"agree": 4, "disagree": 0}, "on_each_pair's_order": {"agree": 6, "disagree": 0}}, "r²SCAN against r²SCAN+rVV10": {"on_each_member's_sign": {"agree": 4, "disagree": 0}, "on_each_pair's_order": {"agree": 6, "disagree": 0}, "mean_difference": 0.0, "mean_absolute_difference_as_percent_of_the_mean_size": 1.3, "mean_absolute_difference_in_changes_between_members_as_percent_of_their_mean_size": 6.5}, "PBEsol against r²SCAN+rVV10": {"on_each_member's_sign": {"agree": 4, "disagree": 0}, "on_each_pair's_order": {"agree": 6, "disagree": 0}, "mean_difference": -18.2, "mean_absolute_difference_as_percent_of_the_mean_size": 5.8, "mean_absolute_difference_in_changes_between_members_as_percent_of_their_mean_size": 4.1}, "LDA against r²SCAN+rVV10": {"on_each_member's_sign": {"agree": 4, "disagree": 0}, "on_each_pair's_order": {"agree": 6, "disagree": 0}, "mean_difference": -1.75, "mean_absolute_difference_as_percent_of_the_mean_size": 1.8, "mean_absolute_difference_in_changes_between_members_as_percent_of_their_mean_size": 9.9}, "HSE06 against r²SCAN+rVV10": {"on_each_member's_sign": {"agree": 4, "disagree": 0}, "on_each_pair's_order": {"agree": 6, "disagree": 0}, "mean_difference": -0.75, "mean_absolute_difference_as_percent_of_the_mean_size": 0.4, "mean_absolute_difference_in_changes_between_members_as_percent_of_their_mean_size": 2.1}}}]}